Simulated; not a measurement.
{"formula": "Ta4C2PS", "space_group": "P-6m2", "property": "orbital make-up of the electronic states", "method": {"name": "r²SCAN, with Löwdin's projections of the states", "program": "our DFT code", "known_error": "In our tests on 61 crystals, our DFT code and VASP agreed within 0.05 eV on a centre and 1 point on a share nine times in ten, but another choice of orbitals often changes a share by 10 to 60% of itself, and typically moves a centre by 0.1 eV, or by 0.3 for an early metal's d and 0.7 for a metal's p."}, "notes": ["Our DFT code projects the states on free atoms' orbitals, made orthogonal by Löwdin's method, and our own script averages over energy, so counts and shares are approximate.", "A shell's centre is the mean energy of the middle 80% of its filled states, over all its element's atoms, and its marks are the means around their 10% and 90% points. Its count includes its share of the bonds, so a formally empty shell has one too.", "Energies are from the Fermi level, and states are counted down to −17 eV. A shell may have gaps between its marks, so its centre is a mean and needn't be a level. Weight in a distant band can pull a mark far out, and the centre too.", "Densities of states are of both spins, and are converged to about 5%, except beside narrow peaks and in dips. Those at the Fermi level are averaged over about 0.1 eV, so beside a steep edge they take in its tail.", "The rest of the states lies in shells that aren't named, such as most elements' outer s, or in no orbital, as between the atoms. Most metals' empty p shells aren't projected on, so their neighbours' counts and shares take in part of that weight.", "These states are calculated without spin–orbit coupling, which would split Ta 5d."], "values": {"filled_shells": {"Ta 5d": {"electrons_per_atom": 3.9, "centre_eV": -4.49, "lower_mark_eV": null, "upper_mark_eV": -0.9}, "C 2p": {"electrons_per_atom": 3.3, "centre_eV": -5.55, "lower_mark_eV": -7.6, "upper_mark_eV": -3.8}, "P 3p": {"electrons_per_atom": 3.7, "centre_eV": -4.65, "lower_mark_eV": -7.3, "upper_mark_eV": -2.1}, "S 3p": {"electrons_per_atom": 4.6, "centre_eV": -6.27, "lower_mark_eV": -8.4, "upper_mark_eV": -3.7}}, "states_at_the_fermi_level_per_eV_per_atom": 0.32, "mean_states_per_eV_per_atom_in_ranges_from_the_fermi_level": {"−1.5 to 0 eV": 0.25, "−0.3 to 0 eV": 0.29, "0 to 0.3 eV": 0.39, "0 to 1.5 eV": 0.53}, "shares_at_the_fermi_level_percent": {"Ta 5d": 78, "C 2p": 6, "S 3p": 5, "P 3p": 5, "the rest": 6}, "states_at_the_fermi_level_per_eV_per_atom_of_its_element": {"Ta 5d": 0.49, "C 2p": 0.071, "P 3p": 0.12, "S 3p": 0.13}}, "structure": {"cell": {"a": 3.306, "c": 11.464}, "sites": [["Ta", "2g", 0, 0, 0.3429], ["Ta", "2h", "1/3", "2/3", 0.1499], ["C", "2i", "2/3", "1/3", 0.2502], ["P", "1a", 0, 0, 0], ["S", "1d", "1/3", "2/3", 0.5]], "relaxed_in": "r²SCAN", "starting_structure": "a calculated one from the Open Quantum Materials Database"}, "ground_state": {"method": "r²SCAN", "program": "our DFT code", "energy_above_hull_meV_per_atom": 89, "magnetic_order": "none"}, "notes_on_the_results": {"notes": ["Part of Ta 5d lies far down, among the s bands, which pull its lower mark down to −10.3 eV, so that isn't given as a value.", "Within 1.5 eV of the Fermi level the density of states, per eV and atom and averaged over about 0.1 eV, is highest (0.79) at +1.25 eV. Within 1.5 eV of the Fermi level it is lowest (0.13) at the lower end of that range."]}, "run_times": {"this_property": ["Our DFT code, r²SCAN single point with density of states (8 atoms, 432 k-points, 3,174-point k-mesh for the density of states): 67 s on 4 vCPUs (Intel Xeon)."]}}